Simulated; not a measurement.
{"formula": "RuAl", "space_group": "Pm-3m", "property": "the elastic constants, and the bulk, shear and Young's moduli", "method": {"name": "small strains, starting from the crystal as relaxed in LAK", "program": "VASP 6.6.1", "run_in": "LAK", "as_run": ["VASP strained the relaxed crystal, in LAK."], "in_general": "The cell is strained slightly along each independent direction, its atoms are relaxed, and the elastic constants are read from the stresses, in the ground state's own method and magnetic order. The moduli are Hill's means for a dense polycrystal at 0 K. They say how a perfect crystal gives at first, and nothing of when it yields or breaks. Our DFT code, VASP or ABINIT gives the forces and stresses, and our own scripts fit the constants to them. Outside our DFT code they also relax the atoms, and they correct VASP's stress for its cutoff."}, "notes": ["VASP strained the relaxed crystal, in LAK."], "structure": {"cell": {"a": 3.006}, "sites": [["Ru", "1a", 0, 0, 0], ["Al", "1b", 0.5, 0.5, 0.5]], "relaxed_in": "LAK", "starting_structure": "a measured one from the Crystallography Open Database"}, "values": {"bulk_modulus_in_GPa": 207, "shear_modulus_in_GPa": 109, "Young's_modulus_in_GPa": 277}, "notes_on_the_results": {"notes": ["Elastic constants in GPa (atoms relaxed under strains of about 2%): C₁₁ = 326, C₁₂ = 147, C₄₄ = 124.", "A polycrystal, by Hill's mean: bulk modulus 207 GPa, shear modulus 109 GPa, Young's modulus 277 GPa, Poisson's ratio 0.28."]}, "run_times": {"this_calculation": ["The learned potential PET-OMat, finite-difference Hessian to precondition DFT's relaxation, 2 runs (2 atoms): 1 s each on 4 vCPUs (Intel Xeon).", "VASP, LAK relaxation in a fixed cell for the elastic constants, 2 runs (2 atoms, 27×27×27 k-mesh, 1 step): 2.9 to 3.6 min each on 16 vCPUs (Intel Xeon).", "Together these used 1.7 vCPU-hours."]}}